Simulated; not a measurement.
{"formula": "La2ZnInSe5", "space_group": "Cmc2_1", "property": "band gap", "method": {"name": "HSE06, without phonons or spin–orbit coupling, but for the values that name the coupling", "program": "dft", "known_error": "In our tests HSE06 closed several narrow gaps, of up to 0.3 eV, and an optical one of 0.75 eV. A zero can also be false where the real crystal has a lower symmetry."}, "notes": ["The calculation keeps the crystal's symmetry, so it could miss a gap that needs orbitals or charges to order, or atoms to pair."], "caution": "The crystal's structure or ground state is in some doubt; see the notes after the results.", "values": {"band_gap_eV": 0.0, "band_gap_with_spin_orbit_eV": 0.0}, "structure": {"cell": {"a": 4.132, "b": 17.488, "c": 12.509}, "sites": [["La", "4a", 0, 0.1157, 0], ["La", "4a", 0, 0.1283, 0.3543], ["Zn", "4a", 0, 0.454, 0.2694], ["In", "4a", 0, 0.1841, 0.6578], ["Se", "4a", 0, 0.0127, 0.6784], ["Se", "4a", 0, 0.2921, -0.0003], ["Se", "4a", 0, 0.3173, 0.3313], ["Se", "4a", 0, 0.3423, 0.6762], ["Se", "4a", 0, 0.4879, 0.9452]], "relaxed_in": "r²SCAN+rVV10", "starting_structure": "a calculated one from the Alexandria database"}, "ground_state": {"method": "r²SCAN+rVV10", "program": "dft", "energy_above_hull_meV_per_atom": 81, "band_gap_eV": 0.0, "magnetic_order": "none"}, "notes_on_the_results": {"notes": ["When HSE06 is made self-consistent with spin–orbit coupling, there is still no gap.", "The remaining notes are on the crystal's structure and ground state.", "The crystal's relaxation moved far from the starting structure."]}, "run_times": {"this_property": ["HSE06 single point with band energies (18 atoms, 60 k-points, bands at 12 k-points): 74 s on 32 vCPUs (Intel Xeon).", "r²SCAN+SOC single point with band energies (18 atoms, 81 k-points, with a search for the band edges over many further k-points): 50 s on 16 vCPUs (AMD EPYC).", "HSE06+SOC single point with band energies (18 atoms, 60 k-points, bands at 5 k-points): 28 min on 8 vCPUs (AMD EPYC).", "r²SCAN single point (18 atoms, 24 k-points): 40 s on 4 vCPUs (Intel Xeon).", "r²SCAN single point (18 atoms, 192 k-points): 16 s on 16 vCPUs (AMD EPYC).", "r²SCAN single point with band energies (18 atoms, 120 k-points, bands at 118 k-points): 29 s on 16 vCPUs (AMD EPYC).", "Together these used 4.9 vCPU-hours."]}}